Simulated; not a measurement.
{"formula": "C8H12Cl2N6O4", "space_group": "C2/c", "property": "relaxed structure and formation energy", "method": {"name": "r²SCAN+rVV10", "program": "dft", "known_error": "On molecular and organic crystals with hydrogen in our tests, none with a Hubbard U, it put 14 formation energies 0.1 eV per atom below their measured enthalpies, and made volumes 5% too small, on average. Its competing phases and elements may have used any of our builds. Put on one zero, their energies agreed within 0.13 meV per atom in nine of ten, but about one magnetic run in fifty ended in another state."}, "notes": ["The hull is built from a list of measured and predicted phases of these elements, in the same method. Most of those were relaxed by a learned potential and then loosely by DFT, which in a few left the potential's cell as it was.", "The formation energy leaves out zero-point energy, which matters with so much hydrogen, and in our tests those of compounds rich in N–H bonds lay 0.06 to 0.19 eV per atom below their measured enthalpies.", "The cohesive energy is relative to free atoms, and not to free molecules.", "An organic compound can lie far above the hull and still keep, since its bonds change only over high barriers.", "The groups are judged by their atoms' distances, and leave out bonds to metals.", "A label such as C1 counts that element's sites, in the structure's order.", "The formation energy is relative to graphite, H₂ molecules, O₂ molecules, N₂ molecules and Cl₂ molecules.", "Our list of phases has no other structure of this formula, so none was compared."], "caution": "Some of these results are doubtful; see the notes after them.", "structure": {"cell": {"a": 19.393, "b": 3.617, "c": 18.333, "beta": 115.85}, "sites": [["C", "8f", 0.0164, 0.1328, 0.0789], ["C", "8f", 0.0578, 0.1911, 0.4826], ["C", "8f", 0.0754, 0.0444, 0.5678], ["C", "8f", 0.1875, 0.3204, 0.8524], ["H", "8f", 0.0809, 0.1013, 0.7928], ["H", "8f", 0.0974, 0.3633, 0.88], ["H", "8f", 0.175, 0.1587, 0.7398], ["H", "8f", 0.2145, 0.463, 0.462], ["H", "8f", 0.2133, 0.0813, 0.5723], ["H", "8f", 0.2317, 0.2384, 0.1875], ["O", "8f", 0.1104, 0.3555, 0.4742], ["O", "8f", 0.1417, 0.0941, 0.6221], ["N", "8f", 0.1158, 0.2574, 0.84], ["N", "8f", 0.2122, 0.2202, 0.798], ["N", "8f", 0.2353, 0.4801, 0.9214], ["Cl", "8f", 0.0379, 0.298, 0.1756]], "relaxed_in": "r²SCAN+rVV10", "before_relaxation": {"source": "a measured one from the Crystallography Open Database", "space_group": "C2/c", "cell": {"a": 19.522, "b": 3.732, "c": 18.41, "beta": 116.09}, "sites": [["C", "8f", 0.0158, 0.1274, 0.0786], ["C", "8f", 0.0581, 0.1811, 0.4832], ["C", "8f", 0.075, 0.0395, 0.5681], ["C", "8f", 0.1872, 0.3305, 0.8525], ["H", "8f", 0.0871, 0.148, 0.8004], ["H", "8f", 0.1026, 0.352, 0.8727], ["H", "8f", 0.1782, 0.176, 0.7495], ["H", "8f", 0.2183, 0.461, 0.4562], ["H", "8f", 0.219, 0.064, 0.5711], ["H", "8f", 0.2451, 0.236, 0.1912], ["O", "8f", 0.1112, 0.3347, 0.4751], ["O", "8f", 0.1412, 0.0852, 0.6228], ["N", "8f", 0.1158, 0.2676, 0.8398], ["N", "8f", 0.2115, 0.2336, 0.7985], ["N", "8f", 0.2343, 0.4907, 0.9209], ["Cl", "8f", 0.0364, 0.2861, 0.1749]]}}, "values": {"formation_energy_eV_per_atom": -0.438, "energy_above_hull_meV_per_atom": 182, "cohesive_energy_eV_per_atom": 4.58, "band_gap_eV": 1.7, "gap_is_direct": false, "least_direct_gap_eV": 1.76, "density_g_per_cm3": 1.88, "volume_Å3_per_atom": 9.04, "magnetic_order": "none", "covalent_groups_of_non_metals_per_formula_unit": {"C6Cl2O4": 1, "CH6N3": 2}, "dimensions_of_bonding": 0, "is_polar": false, "nearest_neighbours_Å": {"H–N": 1.01, "C–O": 1.25, "C–N": 1.33, "C–C": 1.4, "C–Cl": 1.74}, "neighbours": {"C1": "2 C at 1.40 Å (125° apart) and 1 Cl at 1.74 Å", "C2 and C3": "1 O at 1.25 Å and 2 C at 1.40 to 1.54 Å", "C4": "3 N at 1.33 Å", "H1": "1 N at 1.01 Å, facing 1 Cl at 2.42 Å (N–H···Cl 160°)", "H2, H3 and H5": "1 N at 1.02 Å, facing 1 O at 1.92 to 1.98 Å (N–H···O 144 to 156°)", "H4 and H6": "1 N at 1.01 Å, facing 1 O at 2.03 to 2.16 Å (N–H···O 142 to 144°)", "O1 and O2": "1 C at 1.25 Å", "N1, N2 and N3": "2 H at 1.01 to 1.02 Å (120 to 122° apart) and 1 C at 1.33 Å", "Cl": "1 C at 1.74 Å"}, "lowest_mixture_of_other_formulas": [{"formula": "C3H3O3N3", "space_group": "C2/c", "share_of_atoms": 0.5, "formation_energy_eV_per_atom": -0.711, "structure_is_from": "the Materials Project"}, {"formula": "NH4Cl", "space_group": "P-43m", "share_of_atoms": 0.375, "formation_energy_eV_per_atom": -0.706, "structure_is_from": "the Materials Project"}, {"formula": "C", "share_of_atoms": 0.125}], "energy_above_that_mixture_meV_per_atom": 182}, "measured": ["Measured at 173 K: a = 19.522 Å, b = 3.732 Å, c = 18.410 Å and β = 116.09° (Udachin et al., Acta Crystallographica E, 2011; COD 2232080). The relaxed volume is 3.9% smaller. In the measured cell, the relaxed fractional coordinates put every atom but H within 0.08 Å of its measured place, and every H within 0.24 Å. A measured place of H is often rough, above all where it was found with X-rays, which hardly see H and put it too near the atom that it is bonded to."], "notes_on_the_results": {"notes": ["DFT reaches this structure both by itself and after a learned potential has taken the relaxation's first steps. No distortion of lower symmetry was looked for, except any that an order of spins or orbitals brings, so the crystal may be unstable against one.", "The strongest bonds, judged by their lengths, form separate C₆O₄Cl₂ and CH₆N₃ groups, and the shortest contact between those is H–O at 1.92 Å. Between atoms other than H it is O–N at 2.86 Å.", "No moments survive from a start with parallel spins.", "The band gap is indirect, from a point near k = (0, 0.2, 0) to Γ. The least direct gap lies at a point near k = (0, 0.12, 0). Here k is in the reciprocal axes of the conventional cell.", "In our tests on crystals of molecules, so narrow a gap in r²SCAN+rVV10 was typically 25 to 40% narrower than HSE06's, which may itself be too narrow."]}, "run_times": {"relaxation_and_ground_state": ["The learned potential PET-MAD, first guess at the structure, which DFT may not use (64 atoms): 27 s on 4 vCPUs (Intel Xeon).", "r²SCAN+rVV10 single point, 2 runs (64 atoms, 24 k-points, spin-polarised): 11 to 12 s each on 16 vCPUs (AMD EPYC).", "r²SCAN+rVV10 relaxation, 5 runs (64 atoms): from 8 s (12 k-points, 3 steps) to 23 s (80 k-points, 2 steps) on 16 vCPUs (AMD EPYC), summing to 80 s.", "r²SCAN+rVV10 single point with band energies, 2 runs (64 atoms, 40 k-points): 9 s (bands at 14 k-points) and 16 s (bands at 35 k-points) on 16 vCPUs (AMD EPYC).", "Together these used 36 vCPU-minutes."]}}